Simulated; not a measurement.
{"material": "amorphous Si₃N₄ on SiGe", "family": "amorphous insulators on silicon, germanium and other cubic channels", "design": {"channel": "SiGe", "host": "Si", "guest": null, "share": 0.3, "nitrogen": 1}, "what": "band alignment of amorphous Si₃N₄ and SiGe(001), as the mean of 10 stacks", "method": "A stack is periodic, with two abrupt interfaces on SiGe(001), and has no native oxide, interlayer, hydrogen or fixed charge. The insulator has just enough extra anions to take the electrons of the faces' cut bonds. The channel is an unstrained, ordered cell of eight atoms, and not a random alloy. The insulator was melted and quenched between the faces by the learned potential PET-MAD, with every mass set to 25 u, under restraints that keep the channel whole, its back bonds free of anions, the anions apart and the film unpolarised. Then r²SCAN relaxed it for up to about eight steps at one k-point, with the channel's inner planes held, and lined up the two sides by the potentials at their atoms. The insulator's edges are medians over 4 cells of the glass alone, which PET-MAD quenched and r²SCAN relaxed. They are from PBE0 with 1/ε∞ of exact exchange, in one snapshot of PET-MAD's zero-point and 300 K vibrations. The channel's edges are HSE06's at r²SCAN's lattice, with the valence edge raised as spin–orbit coupling raises r²SCAN's. The code is our DFT code, but for the channel's lattice and spin–orbit shift and the glass's ε∞, which are VASP's. The optical permittivity is from r²SCAN in VASP.", "check_against_measurements": {"summary": "This method failed its check, against internal photoemission from one group on 12 channels and photoemission from seven groups on silicon. Between channels, a change in the insulator's conduction edge over the channel's valence edge was 0.68 eV off (root mean square), where 0.5 was allowed and predicting no change gives 0.70. A change of insulator was 0.69 eV off for electrons, against 0.64, and 0.87 for holes, against 0.92. Without silica, both were about twice as far off as predicting no change. Against internal photoemission, the conduction edges of insulators other than silica lay 0.5 eV too low on silicon, on average, and 0.5 eV too high on germanium. Barriers for holes were 0.7 eV too high on average, and Al₂O₃'s and HfO₂'s on silicon 0.9 to 2.3 eV too high. Nine of the alloy channels weren't compared, SiGe among them. The channel's gap, which the barrier for electrons subtracts, is unchecked, as are the density, the permittivity and the bonds.", "properties": {}}, "caveats": ["The potential feels no long-range field, and it sets where the ions near the interface end up, and so the interface's dipole. Melting eight pairs again in r²SCAN moved their mean barriers by up to 0.7 eV, and the standard errors leave that out.", "A stack has a gap if r²SCAN gives it over 0.3 eV at its one k-point. The others are averaged in, and the mean is unsound if they are the majority.", "By our own rule, a cell is partly crystallised if its cations' strongest Bragg peak is over half a perfect crystal's. Glassy ones have 0.15 to 0.4 of it, and some lie between.", "The hybrid's gaps of these glasses can miss those of real films by about 2 eV either way. Silica's is 9.9 eV against a measured 8.9 (Afanas'ev and Stesmans, 2000)."], "percent_of_stacks_with_a_gap": 20.0, "channel_gap_ev": 0.881, "values": {"electron_barrier_ev": null, "hole_barrier_ev": null, "insulator_gap_ev": 4.655, "density_g_cm3": 2.773, "optical_permittivity": 3.871}, "standard_errors_of_sampling": {"electron_barrier_ev": 0.207, "hole_barrier_ev": 0.179, "insulator_gap_ev": 0.161, "density_g_cm3": 0.028, "optical_permittivity": 0.023}, "standard_deviation_between_stacks_ev": 0.499, "with_the_glass_edges_from": {"r2scan": {"electron_barrier_ev": null, "hole_barrier_ev": null}, "hse06": {"electron_barrier_ev": null, "hole_barrier_ev": null}, "dielectric_dependent_pbe0_at_rest": {"electron_barrier_ev": null, "hole_barrier_ev": null}}, "partly_crystallised_but_counted_with_the_rest": {"stacks": "0 of 10", "cells_of_the_glass": "0 of 4"}, "definitions": "The barrier for holes is the channel's valence edge less the insulator's, and that for electrons is the insulator's conduction edge less the channel's. By our own rule, the glass's valence edge passes over one filled level for every 20 anions, which in oxides usually puts it 0.2 to 0.7 eV under the highest, and with nitrogen can put it further. Its conduction edge passes over up to as many empty levels that are spread over fewer than ten atoms.", "notes_on_the_results": {"why_null": "Most of this design's stacks have no gap, so charge can cross their interfaces and pin the line-up. The mean barriers are left null, as are those of each stack with no gap."}, "run_times": ["r²SCAN and HSE06 on the channel's crystal in our DFT code (8 atoms): 40 s on 16 vCPUs (AMD EPYC).", "melt, quench and vibrations of the glass with PET-MAD, 6 runs (133 atoms): 1,193 to 2,616 s each on 4 vCPUs (AMD EPYC, Intel Xeon).", "r²SCAN relaxation of the glass in our DFT code, 4 runs (133 atoms): 79 to 290 s each on 16 vCPUs (AMD EPYC, Intel Xeon).", "levels of the glass in our DFT code, once with HSE06 and twice with dielectric-dependent PBE0, 4 runs (133 atoms): 159 to 554 s each on 16 vCPUs (AMD EPYC).", "r²SCAN relaxation of the glass in our DFT code, with no result, 2 runs: 426 to 489 s each on 16 vCPUs (AMD EPYC, Intel Xeon).", "melt and quench of the insulator on the channel with PET-MAD, 10 runs (262 atoms): 524 to 1,491 s each on 16 vCPUs (AMD EPYC, Intel Xeon).", "r²SCAN relaxation of the stack in our DFT code, 10 runs (262 atoms): 174 to 521 s each on 16 vCPUs (Intel Xeon)."]}